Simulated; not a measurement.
{"formula": "Ti2CrAg", "space_group": "P4/mmm", "property": "magnetic ground state among collinear orders", "method": {"name": "r²SCAN", "program": "dft", "known_error": "On metals of V to Ni other than oxides and halides in our tests, it told rightly whether a magnet has a net moment or is an antiferromagnet in 82 of 96, made strong magnets' net moments 14% too large on average, and gave moments to 13 of 22 that have no magnetic order. Its competing phases and elements may have used any of our builds. Put on one zero, their energies agreed within 0.13 meV per atom in nine of ten, but about one magnetic run in fifty ended in another state."}, "notes": ["The moments are spins alone, and a site's is that within a sphere whose radius is about 0.4 of its atom's shortest bond.", "Moments that are too large can reverse the polarisation's sign, as they do in iron.", "r²SCAN puts the magnetic metals Cr, Fe and Co too low in energy beside many of their compounds, so one that has been made can seem unstable, most of all where that element is among its competing phases.", "In our tests r²SCAN made most magnetic metals' net moments too large, a few by over half. A weak moment can be several times too large, and even a large one may not be real."], "caution": "Some of these results are doubtful; see the notes after them.", "structure": {"cell": {"a": 2.949, "c": 7.401}, "sites": [["Ti", "2g", 0, 0, 0.2239], ["Cr", "1c", 0.5, 0.5, 0], ["Ag", "1d", 0.5, 0.5, 0.5]], "relaxed_in": "r²SCAN", "starting_structure": "a calculated one from the Alexandria database"}, "values": {"magnetic_order": "ferrimagnetic", "kind_of_order_is_decided_in_this_method": true, "net_moment_μB_per_formula_unit": 0.96, "magnetisation_T": 0.17, "site_moments_μB": {"Ti": -0.59, "Cr": 2.35}, "spin_polarisation_at_fermi_level_percent": -19, "list_of_orders": [{"order": "parallel spins on Cr with Ti opposed", "energy_meV_per_magnetic_atom": 0}, {"order": "spins opposed in none of the Cr–Cr pairs at 2.95 Å and all at 7.40 Å", "energy_meV_per_magnetic_atom": 19.0}, {"order": "spins opposed in half of the Cr–Cr pairs at 2.95 Å and all at 7.40 Å (1.6 μB on Cr)", "energy_meV_per_magnetic_atom": 309}, {"order": "spins opposed in all of the Cr–Cr pairs at 2.95 Å and none at 7.40 Å (1.8 μB on Cr)", "energy_meV_per_magnetic_atom": 355}]}, "ground_state": {"method": "r²SCAN", "program": "dft", "energy_above_hull_meV_per_atom": 76}, "notes_on_the_results": {"notes": ["By their coarse meshes of k-points, the list's energies can be several meV off.", "The polarisation is averaged over about 0.1 eV, and is negative since it favours the minority spin.", "This is the lowest state found from 23 collinear starts. The list's distances and energies, per Cr, are from rougher runs with fewer k-points, on one structure close to the final one. With the two compared states relaxed and with the full k-points, the best other state of this shape whose large spins aren't parallel lies 18.8 meV per Cr higher. The list leaves out further states, from +361 up."]}}